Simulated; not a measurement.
{"formula": "C22H22N4NiO4", "space_group": "P-1", "property": "refractive index and optical absorption", "method": {"name": "r²SCAN+rVV10 by independent particles, moved to HSE06's gap, without excitons, local fields, phonons or spin–orbit coupling", "program": "dft", "known_error": "We have no test on magnets, and in our tests on 54 other crystals with direct gaps over 1.2 eV, it missed the refractive index measured below the gap by 3% on average."}, "notes": ["In a magnet one shift for all transitions is crude, and those within an ion's own shell, which colour many such crystals, are missing.", "The onsets share the error of HSE06's gap. In our tests on 44 magnetic insulators of 3d metals, HSE06 missed the measured gap, mostly an edge of absorption, by 0.7 eV on average, and was usually too wide.", "Coordinates of k are in the reciprocal axes of the conventional cell.", "The remaining notes are on the crystal's structure and ground state.", "Without a U, the gap in r²SCAN+rVV10 of a compound with moments on an open d shell can be several times too narrow.", "r²SCAN+rVV10 can choose the wrong magnetic order, or give one to a crystal that really has none."], "caution": "The crystal's structure or ground state is in some doubt; see the notes after the results.", "values": {"refractive_index_at_long_wavelengths": 1.72, "electronic_permittivity": 2.98, "refractive_index_at_589_nm": 1.77, "refractive_index_at_589_nm_by_polarisation": {"at 22° from c": 1.64, "at 30° from b": 1.82, "at 34° from a": 1.83}, "birefringence_at_long_wavelengths": 0.169, "birefringence_at_589_nm": 0.188, "abbe_number": 20, "onset_of_direct_absorption_at_1_per_μm_eV": 3.0, "onset_above_band_gap_eV": 0.04, "onset_of_direct_absorption_at_10_per_μm_eV": 4.71, "direct_absorption_at_589_nm_per_μm": 0, "efficiency_of_an_ideal_solar_cell_0.5_μm_thick_by_direct_absorption_percent": 3.2}, "structure": {"cell": {"a": 6.054, "b": 9.557, "c": 10.307, "alpha": 63.74, "beta": 85.48, "gamma": 74.19}, "sites": [["N", "2i", 0.0382, 0.6705, 0.5144], ["N", "2i", 0.2571, 0.8066, 0.1525], ["H", "2i", 0.0025, 0.76, 0.7218], ["H", "2i", 0.0967, 0.6334, 0.1756], ["H", "2i", 0.2148, 0.4463, 0.9563], ["H", "2i", 0.2603, 0.0656, 0.5575], ["H", "2i", 0.2542, 0.3815, 0.1446], ["H", "2i", 0.2374, 0.2506, 0.6937], ["H", "2i", 0.2735, 0.8712, 0.5729], ["H", "2i", 0.4516, 0.2842, 0.053], ["H", "2i", 0.4088, 0.4001, 0.3379], ["H", "2i", 0.4848, 0.8997, 0.6642], ["H", "2i", 0.4454, 0.9615, 0.1427], ["Ni", "1a", 0, 0, 0], ["C", "2i", 0.0084, 0.814, 0.7938], ["C", "2i", 0.1312, 0.2224, 0.087], ["C", "2i", 0.1596, 0.9127, 0.7616], ["C", "2i", 0.1974, 0.5699, 0.5805], ["C", "2i", 0.2708, 0.3404, 0.0603], ["C", "2i", 0.2489, 0.6519, 0.2071], ["C", "2i", 0.3028, 0.9366, 0.631], ["C", "2i", 0.3807, 0.2832, 0.7186], ["C", "2i", 0.3877, 0.4433, 0.6662], ["C", "2i", 0.4218, 0.5231, 0.2968], ["C", "2i", 0.4387, 0.837, 0.1901], ["O", "2i", 0.152, 0.164, -0.004], ["O", "2i", 0.1894, 0.9838, 0.8346]], "relaxed_in": "r²SCAN+rVV10", "starting_structure": "a measured one from the Crystallography Open Database"}, "ground_state": {"method": "r²SCAN+rVV10", "program": "dft", "energy_above_hull_meV_per_atom": 217, "magnetic_order": "ferromagnetic", "kind_of_order_is_decided_in_this_method": false}, "notes_on_the_results": {"notes": ["Every transition is moved up by 1.49 eV, which makes the least direct gap 2.98 eV, as in HSE06. The band gap in HSE06 is 2.96 eV, and without phonons nothing is absorbed between the two.", "The transition across r²SCAN+rVV10's least direct gap, at the zone-boundary point k = (0.5, 0, 0), is weak: its Kane energy 2|p|²/m is 0.06 eV, as a mean over polarisations. The first transition at that point whose mean Kane energy is 1 eV or more lies 2.29 eV higher.", "Some polarisation reaches 1 per μm at 2.98 eV, and each has done so by 3.35 eV. But they don't all reach it at once until 4.37 eV.", "Up to 10 eV, the mean ε₂, smoothed by 0.1 eV, has 6 peaks, of which the lowest in energy and the most prominent are 0.33 at 3.9 eV, 2.5 at 5.3 eV, 4.5 at 6.3 eV and 2.4 at 9.8 eV.", "Sunlight (AM1.5G) offers 2.1 mA/cm² above the band gap of 2.96 eV, of which a film 500 nm thick on a mirror, with no reflection at its front, absorbs 1.3. With only the radiative loss of a perfect absorber with that gap, a film's efficiency would be 3.2%.", "The remaining notes are on the crystal's structure and ground state.", "Its volume ends 8% smaller than in the measured structure from which it began. The calculation leaves out thermal and zero-point expansion.", "The magnetic order is undecided, since the lowest states are too close to rank with confidence."]}, "run_times": {"this_property": ["HSE06 single point with band energies (53 atoms, 18 k-points, bands at 7 k-points, spin-polarised): 28 s on 32 vCPUs (AMD EPYC).", "r²SCAN+rVV10 single point with independent-particle optics (53 atoms, 96 k-points, 48-point k-mesh for the optics, 218 bands, k·p interpolation between the k-points, spin-polarised): 2.9 min on 16 vCPUs (Intel Xeon).", "r²SCAN+rVV10 single point with independent-particle optics (53 atoms, 96 k-points, 1 k-point for the optics, 69 empty bands, spin-polarised): 1.8 min on 16 vCPUs (AMD EPYC).", "Together these used 90 vCPU-minutes."]}}